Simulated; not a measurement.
{"formula": "Nb2GaC", "space_group": "R-3m", "property": "relaxed structure and formation energy", "method": {"name": "r²SCAN", "program": "dft", "known_error": "On alloys and other crystals with few anions or none in our tests, it missed measured formation enthalpies by 0.05 eV per atom and volumes by 1.5% on average. Its competing phases and elements may have used any of our builds. Put on one zero, their energies agreed within 0.13 meV per atom in nine of ten, but about one magnetic run in fifty ended in another state."}, "notes": ["A learned potential took the relaxation's first steps, and DFT finished it. No distortion of lower symmetry was looked for, except any that an order of spins or orbitals brings, so the crystal may be unstable against one.", "The hull is built from a list of measured and predicted phases of these elements, in the same method. Most of those were relaxed by a learned potential and then loosely by DFT, which in a few left the potential's cell as it was.", "In our tests the cohesive energies of 22 transition metals missed by 0.4 eV per atom on average, and a compound carries its elements' errors in proportion.", "The states at the Fermi level are averaged over about 0.1 eV.", "The formation energy is relative to bcc Nb, α-Ga and graphite."], "values": {"formation_energy_eV_per_atom": -0.517, "energy_above_hull_meV_per_atom": 87, "cohesive_energy_eV_per_atom": 6.35, "band_gap_eV": 0.0, "states_at_fermi_level_per_eV_per_atom": 0.44, "unenhanced_sommerfeld_coefficient_mJ_per_K2_per_mol_of_atoms": 1.04, "density_g_per_cm3": 7.61, "volume_Å3_per_atom": 14.6, "magnetic_order": "none", "dimensions_of_bonding": 3, "is_polar": false, "nearest_neighbours_Å": {"Nb–C": 2.18, "Nb–Ga": 2.86}, "neighbours": {"Nb": "3 C at 2.18 Å, 3 Ga at 2.86 Å and 9 Nb (3 at 3.01 and 6 at 3.15 Å)", "Ga": "6 Nb at 2.86 Å and 6 Ga at 3.15 Å [cuboctahedron]", "C": "6 Nb at 2.18 Å [CNb₆ octahedron]"}, "lowest_mixture_of_other_formulas": [{"formula": "Nb3GaC2", "space_group": "P6_3/mmc", "share_of_atoms": 0.714, "formation_energy_eV_per_atom": -0.642, "structure_is_by_analogy": true}, {"formula": "Nb10Ga6C", "space_group": "P-31m", "share_of_atoms": 0.205, "formation_energy_eV_per_atom": -0.494, "structure_is_by_analogy": true}, {"formula": "Nb5Ga13", "space_group": "Cmmm", "share_of_atoms": 0.081, "formation_energy_eV_per_atom": -0.363, "structure_is_from": "the Materials Project"}], "energy_above_that_mixture_meV_per_atom": 72}, "measured": ["Measured on Nb2GaC (P63/mmc): density 7.73 g/cm³ (theoretical density from lattice parameters).", "Measured on Nb2GaC (P63/mmc): density 7.73 g/cm³."], "structure": {"cell": {"a": 3.149, "c": 20.401}, "sites": [["Nb", "6c", 0, 0, 0.2254], ["Ga", "3a", 0, 0, 0], ["C", "3b", 0, 0, 0.5]], "relaxed_in": "r²SCAN", "before_relaxation": {"source": "a calculated one from the Alexandria database", "space_group": "R-3m", "cell": {"a": 3.165, "c": 20.623}, "sites": [["Nb", "6c", 0, 0, 0.2252], ["Ga", "3a", 0, 0, 0], ["C", "3b", 0, 0, 0.5]]}}, "notes_on_the_results": {"notes": ["Through its 3 C, Nb shares edges with 3 Nb, and corners with 9 Nb (Nb–C–Nb 93 to 180°). That count leaves out Ga.", "The crystal lies 87 meV per atom above another structure of this formula, one from the Materials Project in space group P6_3/mmc. That structure has a formation energy of −0.604 eV per atom and 14.5 Å³ per atom, and is listed with 8 atoms in its primitive cell. On its own mesh of k-points, that structure's gap is zero in r²SCAN. The Materials Project or the COD lists a sample in that space group.", "No lower state came from starting with parallel spins."]}, "run_times": {"relaxation_and_ground_state": ["The learned potential PET-MAD, first guess at the structure, which DFT may not use (4 atoms): 15 s on 4 vCPUs (AMD EPYC).", "r²SCAN single point, 4 runs (4 atoms): from 5 s (675 k-points, light settings) to 11 s (675 k-points, spin-polarised, light settings) on 4 vCPUs (AMD EPYC), summing to 30 s.", "r²SCAN relaxation (4 atoms, 722 k-points, 5 steps): 13 s on 4 vCPUs (AMD EPYC).", "r²SCAN relaxation (4 atoms, 4,624 k-points, 5 steps): 13 s on 16 vCPUs (AMD EPYC).", "r²SCAN single point with band energies (4 atoms, 800 k-points, bands at 391 k-points): 14 s on 4 vCPUs (AMD EPYC).", "Together these used 8.3 vCPU-minutes."]}}